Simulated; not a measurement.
{"material": "amorphous Hf₆₁Ba₃₉ oxynitride with 44% N", "nominal_atomic_percent": {"Ba": 16.81, "Hf": 26.3, "N": 25.03, "O": 31.86}, "how_its_cells_were_made": "The learned potential PET-MAD-S 1.6 cooled 6 melts of about 100 atoms (starting temperature 4500 K) at 99 K/ps, with its pressure corrected to DFT's, to 45% of their starting temperature, and then to 300 K in a few ps. VASP, in r²SCAN+rVV10 without spin, then relaxed each glass's atoms and volume at 0 K. Springs kept the hot anions from pairing. So fast a quench leaves more disorder than a real glass has, and the composition may really crystallise or unmix.", "cells": 6, "density": {"method": "The volume that VASP's r²SCAN+rVV10 gave after the learned potential's quench.", "known_error": "It was 4% from the measured density (root mean square) in 45 oxide glasses and dense films.", "g_per_cm3": 7.59}, "thermal_conductivity": {"method": "Calculated by the harmonic theory of Allen and Feldman, in r²SCAN+rVV10 without spin, by our plane-wave PAW DFT code. That relaxed each cell's atoms again at its volume, to 0.003 eV/Å, and found its force constants by perturbation theory, at 500 eV and Γ. They were interpolated to 4×4×4 wavevectors, with the long-ranged forces of the Born charges. A mode's diffusivity sums its couplings to the others by the heat flux, and we gave that sum's delta function a Gaussian's standard deviation of 0.78 to 0.91 meV, which is four spacings of the lower half of the modes. The modes have Bose–Einstein statistics, and the structure is frozen at every temperature. Anharmonicity, the long free paths of sound waves, any electrons' heat and a film's interfaces are left out.", "known_error": "It usually reads low, and it failed its check on films. For about 55 bulk oxide glasses at room temperature, it gave a median 0.8 of the measured value, and 0.65 to 1.1 for eight in ten. About a quarter of those were measured as diffusivities, which we multiplied by our own heat capacities. For 19 oxide and nitride films the median was 0.8 too, but that range was 0.5 to 1.6, and it predicted the changes between one laboratory's films no better than assuming none. In–Zn and In–Ga–Zn oxides read 0.45 to 0.75, and no oxide of Hf or Zr could be checked. Other temperatures are nearly unchecked, and the cold values can be much lower still, as Si₃N₄'s was at 100 K.", "numerical_tests": "In tests on three to fourteen oxide cells each, other k-points, a higher cutoff or HSE06 moved the value at 300 K by under 2%. Twice the atoms moved Al₂O₃'s by 2%, and SiO₂'s by −1 ± 8%. VASP's force constants, with our own sum, agreed within 3% in two cells.", "cautions": ["Some of these results are doubtful; see the notes after them."], "at_300_k_w_per_m_k": 0.556, "its_standard_error_over_the_cells": 0.01, "by_cell_at_300_k_w_per_m_k": {"1": 0.533, "2": 0.553, "3": 0.521, "4": 0.593, "5": 0.584, "6": 0.553}, "thermal_diffusivity_at_300_k_mm2_per_s": 0.287, "by_temperature_w_per_m_k": {"100 K": 0.335, "150 K": 0.419, "200 K": 0.481, "250 K": 0.525, "300 K": 0.556, "400 K": 0.595, "500 K": 0.617, "600 K": 0.63}, "notes_on_the_results": {"cautions": ["In cell 5, some interpolated modes away from Γ are imaginary, and are left out."]}}, "minimum_thermal_conductivity": {"method": "Cahill and Pohl's formula, for comparison, with the speeds of sound from Voigt's averages of VASP's r²SCAN+rVV10 elastic constants. For those a learned potential proposed how the ions follow a strain.", "known_error": "For about 75 oxides and nitrides, the value at 300 K was a median 1.0 times the measured one, and 0.7 to 1.6 for eight in ten. Such cells' Young's moduli average about a fifth under the measured ones, so the speeds are probably a tenth low.", "longitudinal_and_transverse_speeds_km_per_s": [3.8, 1.94], "at_300_k_w_per_m_k": 0.61, "at_high_temperature_w_per_m_k": 0.64}, "thermodynamics": {"method": "Our harmonic sums over the same r²SCAN+rVV10 modes of our DFT code, at constant volume.", "known_error": "They weren't checked against measurements. They leave out anharmonicity, expansion, the glass transition and the configurational entropy.", "heat_capacity_j_per_g_k": {"100 K": 0.133, "150 K": 0.179, "200 K": 0.213, "250 K": 0.237, "300 K": 0.255, "400 K": 0.277, "500 K": 0.29, "600 K": 0.298}, "vibrational_entropy_at_300_k_j_per_k_and_mole_of_atoms": 25.6, "zero_point_energy_mev_per_atom": 57.5}, "vibrations": {"method": "Our sums over the same harmonic r²SCAN+rVV10 modes and Allen–Feldman diffusivities of our DFT code, with the cells pooled. A participation ratio is 1 where all atoms share a mode's energy equally.", "known_error": "They weren't checked against measurements. In four cells of various glasses, VASP's wavenumbers agreed within about 5 cm⁻¹ (root mean square). So small a cell describes the lowest band poorly, and overstates a localised mode's participation ratio.", "columns": ["per cent of the modes", "their mean diffusivity in mm²/s", "per cent of the conductivity at 300 K", "their mean participation ratio at Γ", "per cent of the infrared intensity at Γ, by the Born charges of every cell"], "by_wavenumber_per_cm": {"0 to 50": [4.8, 0.566, 11.7, 0.21, 0.3], "50 to 100": [13.9, 0.396, 23.7, 0.26, 1.2], "100 to 150": [13.8, 0.319, 18.5, 0.3, 2.2], "150 to 200": [9.5, 0.208, 8.2, 0.29, 2.7], "200 to 250": [7.1, 0.149, 4.2, 0.24, 3.2], "250 to 300": [6.1, 0.19, 4.3, 0.23, 7.7], "300 to 350": [6.3, 0.252, 5.7, 0.23, 12.4], "350 to 400": [5.7, 0.273, 5.2, 0.23, 11.1], "400 to 450": [5.2, 0.239, 3.9, 0.2, 10.0], "450 to 500": [5.3, 0.23, 3.5, 0.18, 12.3], "500 to 550": [5.4, 0.25, 3.5, 0.21, 10.8], "550 to 600": [4.7, 0.271, 3.1, 0.19, 10.0], "600 to 650": [3.4, 0.279, 2.1, 0.17, 7.5], "650 to 700": [2.6, 0.269, 1.3, 0.17, 2.5], "700 to 750": [2.6, 0.188, 0.8, 0.14, 2.5], "750 to 800": [1.8, 0.111, 0.3, 0.08, 1.9], "800 to 850": [1.0, 0.047, 0.1, 0.05, 0.8], "850 to 900": [0.7, 0.021, 0.0, 0.03, 0.9], "900 to 950": [0.1, 0.017, 0.0, 0.02, 0.1]}}, "dielectric_response": {"method": "Perturbation theory in r²SCAN+rVV10 by our DFT code, on a shifted 2×2×2 mesh, with the ions' part from the harmonic modes at Γ. One soft mode can dominate that part in a cell, so these are medians over every cell.", "known_error": "These weren't themselves checked against measurements. In 356 oxide cells both constants were a median 2% above those of a method in VASP, whose static constant erred by about 25% against measured oxides. That one was 1.6 to 1.8 times too high for five of nine films with much La or Zr, and only 0.4 to 0.6 of the four highest measured constants, those of Nb₂O₅, SrTa₂O₆, LaLuO₃ and a bismuth borate.", "electronic_dielectric_constant": 4.77, "static_dielectric_constant": 17.4, "mean_born_charges_e": {"Ba": 2.8, "Hf": 4.09, "N": -2.98, "O": -2.52}}, "run_times": ["r²SCAN+rVV10 relaxation, perturbation theory with a field and Allen–Feldman sums in our DFT code, 6 runs (97 to 104 atoms): 1,027 to 1,251 s each on 16 vCPUs (AMD EPYC)."]}